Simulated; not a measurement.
{"formula": "LaMnSbO", "space_group": "P4/nmm", "property": "surface energy and band edges", "of": {"face": "(1 0 1)", "termination": "La, with MnO at 0.46 Å beneath it as cut"}, "method": {"name": "r²SCAN on a slab, with HSE06 for the band edges that are marked so", "program": "dft", "known_error": "Magnets with a gap are untested, and on ten faces of other crystals ionisation energies were on average 0.8 eV too low in r²SCAN and 0.4 eV off in HSE06, and up to 1.7 and 1.1 too low."}, "notes": ["The slab was started in the crystal's magnetic order, and no other was tried at the face.", "The band edges are the crystal's own, and leave out the face's states in the gap.", "The moments are sizes, for each element's outermost atoms, however deep those lie. Each is within a sphere whose radius is about 0.4 of its atom's shortest bond, so a change in that bond at the face changes the value by that alone.", "The cut breaks 9.0 La–Sb (3.58 Å), 4.5 La–O (2.41 Å) and 4.5 Mn–Sb (2.73 Å) bonds per nm², besides 4.5 La–La (3.77 Å) and 4.5 Mn–Mn (3.00 Å) contacts, for the two new faces together.", "The slab's atoms weren't shaken in DFT, so any distortion that orders the orbitals at the face may have been missed. In our tests with a U on six faces whose ions have a choice of orbitals, shaking lowered two surface energies, by 12 and 23%.", "The slab is bare and stoichiometric. A learned potential (PET-OMat) chose its cut and starting positions, from which r²SCAN relaxed it, with its middle held. A reconstruction may have been missed.", "The values leave out spin–orbit coupling.", "The remaining notes are on the crystal's structure and ground state.", "r²SCAN can choose the wrong magnetic order, or give one to a crystal that really has none."], "caution": "The crystal's structure or ground state is in some doubt; see the notes after the results.", "structure": {"origin_choice": 2, "cell": {"a": 4.246, "c": 9.614}, "sites": [["La", "2c", 0.25, 0.25, 0.3812], ["Mn", "2a", 0.75, 0.25, 0], ["Sb", "2c", 0.25, 0.25, 0.8221], ["O", "2b", 0.75, 0.25, 0.5]], "relaxed_in": "r²SCAN", "starting_structure": "a calculated one from the Materials Project", "slab": {"atoms": 40, "thickness_A": 19.4, "surface_cell": {"a": 4.25, "b": 10.51, "gamma": 90.0}}}, "values": {"surface_energy_J_per_m2": 0.83, "ionisation_energy_eV": 2.93, "electron_affinity_eV": 2.2, "ionisation_energy_hse06_eV": 3.16, "electron_affinity_hse06_eV": 1.94, "gap_at_face_eV": 0.54, "filled_surface_states_above_valence_top_eV": 0.19, "tensile_surface_stress_averaged_over_directions_N_per_m": 0.0, "outer_atoms_move_out_from_slab_middle_A": {"La": -0.31}, "moment_within_spheres_of_topmost_atoms_μB": {"Mn": 4.17}, "their_moment_within_spheres_in_the_crystal_μB": {"Mn": 4.07}}, "ground_state": {"method": "r²SCAN", "program": "dft", "energy_above_hull_meV_per_atom": 0, "magnetic_order": "antiferromagnetic"}, "notes_on_the_results": {"notes": ["Another cut of this face gives 0.89 J/m².", "The remaining notes are on the crystal's structure and ground state.", "Without a U, the gap in r²SCAN of a compound with moments on an open d shell can be several times too narrow."]}, "run_times": {"this_property": ["The learned potential PET-OMat, first guess at the structure, which DFT may not use (8 atoms): 9 s on 4 vCPUs (AMD EPYC).", "The learned potential PET-OMat, screening and relaxations of candidate slabs, 4 runs (at most 96 atoms): from 25 s (1 face) to 3.0 min (12 faces) on 16 vCPUs, summing to 4.9 min.", "r²SCAN single point, 11 runs (spin-polarised): from 26 s (24 atoms, 8 k-points, cell with vacuum) to 3.1 min (24 atoms, 169 k-points, cell with vacuum) on 16 vCPUs (AMD EPYC), summing to 12 min.", "r²SCAN single point, 4 runs (spin-polarised): from 26 s (8 atoms, 196 k-points) to 70 s (24 atoms, 8 k-points, cell with vacuum) on 4 vCPUs (AMD EPYC), summing to 2.7 min.", "r²SCAN relaxation in a fixed cell, 6 runs (18 k-points, spin-polarised, cell with vacuum): from 77 s (40 atoms, 6 steps) to 2.2 min (40 atoms, 5 steps) on 16 vCPUs (AMD EPYC), summing to 9.8 min.", "r²SCAN single point with band energies, 3 runs (40 atoms, 21 k-points, bands at 21 k-points, spin-polarised, cell with vacuum): 2.4 to 2.9 min each on 16 vCPUs (AMD EPYC), summing to 7.8 min.", "r²SCAN single point with band energies, 2 runs (8 atoms, bands at 1 k-point, spin-polarised): 15 s (75 k-points) and 20 s (147 k-points) on 4 vCPUs (AMD EPYC).", "HSE06 single point with band energies (8 atoms, 75 k-points, bands at 3 k-points, spin-polarised): 49 s on 16 vCPUs (AMD EPYC).", "HSE06 single point, 4 runs (spin-polarised, cell with vacuum): from 2.3 min (24 atoms, 8 k-points) to 3.0 min (32 atoms, 6 k-points) on 16 vCPUs (AMD EPYC), summing to 11 min.", "r²SCAN relaxation in a fixed cell, 2 runs (12 k-points, spin-polarised, cell with vacuum): 68 s (32 atoms, 6 steps) and 1.9 min (48 atoms, 5 steps) on 16 vCPUs (AMD EPYC).", "r²SCAN single point, 3 runs (spin-polarised, cell with vacuum): from 22 s (32 atoms, 6 k-points) to 88 s (48 atoms, 15 k-points) on 16 vCPUs (AMD EPYC), summing to 2.7 min.", "r²SCAN single point (8 atoms, 180 k-points, spin-polarised): 37 s on 4 vCPUs (AMD EPYC).", "r²SCAN single point with band energies (48 atoms, 15 k-points, bands at 17 k-points, spin-polarised, cell with vacuum): 2.4 min on 16 vCPUs (AMD EPYC).", "Together these used 15 vCPU-hours.", "These runs were for 5 cuts of its faces together."]}}